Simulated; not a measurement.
{"formula": "Sb2AsSe2", "space_group": "C2/m", "property": "one free layer's structure and bands, and the energy to peel it off the crystal", "method": {"name": "r²SCAN+rVV10, with HSE06 for the gap that is marked so", "program": "dft", "known_error": "In our tests its exfoliation energies lay within the wide scatter of measurements for three crystals and 35% under the one measurement for a fourth, the gaps of 11 monolayers were on average a fifth narrower than tunnelling spectra give on a substrate (which itself narrows them), and the ionisation energies of three dichalcogenides were within 0.15 eV of the usual values on a substrate, so that with the narrow gaps their affinities came out 0.4 to 0.6 eV too large, while wide-gap BN's ionisation energy was 1.5 eV too small. Those tests were all without HSE06."}, "notes": ["Here k is in the reciprocal vectors of the layer's cell.", "The layer's other figures leave out spin–orbit coupling.", "The shortest contact between the crystal's layers is Se–Se.", "The layer was relaxed with about 14 Å of vacuum between its images, keeping its symmetry, and wasn't tested for distortions or unstable vibrations. Its cell is converged to about 0.3% by its stress, with any steps made between relaxations in fixed cells.", "The space group and the ground state are the bulk crystal's, as are the sizes of the errors in the later notes, though their warnings about the method hold for the layer too.", "The remaining notes are on the crystal's structure and ground state.", "The ground state's two gaps alone don't show whether spin–orbit coupling has inverted the bands."], "caution": "Some of these results are doubtful; see the notes after them.", "values": {"exfoliation_energy_meV_per_Å2": 31.3, "exfoliation_energy_meV_per_atom": 149, "layer_band_gap_eV": 0.85, "layer_gap_is_direct": false, "layer_least_direct_gap_eV": 1.01, "layer_valence_top_at": "a point near k = (0, 0.38)", "layer_conduction_bottom_at": "Γ", "layer_band_gap_hse06_eV": 1.22, "layer_band_gap_with_spin_orbit_eV": 0.8, "layer_ionisation_energy_eV": 4.45, "layer_electron_affinity_eV": 3.6, "layer_magnetic_order": "none", "layer_thickness_between_outermost_nuclei_Å": 2.68, "layer_strain_when_freed_percent": {"least": -1.1, "greatest": 1.9}, "layer_spacing_in_the_crystal_Å": 5.57, "shortest_contact_between_layers_Å": 3.53}, "structure": {"free_layer": {"layer_group_in_its_standard_setting": "c2/m11", "cell": {"a": 3.992, "b": 12.222, "gamma": 99.4}, "columns": ["element", "x", "y", "height_Å"], "atoms": [["Sb", 0.5837, 0.1673, -1.34], ["Sb", 0.7994, 0.5987, -1.245], ["Sb", 0.2006, 0.4013, 1.245], ["Sb", 0.4163, 0.8327, 1.34], ["As", 0.0083, 0.0167, -1.195], ["As", 0.9917, 0.9833, 1.195], ["Se", 0.2108, 0.4216, -1.29], ["Se", 0.3835, 0.7669, -1.121], ["Se", 0.6166, 0.2331, 1.121], ["Se", 0.7892, 0.5784, 1.29]], "relaxed_in": "r²SCAN+rVV10"}, "bulk_crystal": {"cell": {"a": 11.145, "b": 4.035, "c": 12.979, "beta": 114.29}, "sites": [["Sb", "4i", 0.0875, 0, 0.3982], ["Sb", "4i", 0.288, 0, 0.837], ["As", "4i", 0.1145, 0, 0.0116], ["Se", "4i", 0.328, 0, 0.4208], ["Se", "4i", 0.4804, 0, 0.77]], "relaxed_in": "r²SCAN+rVV10", "starting_structure": "a calculated one, made by putting other elements into a structure from the Materials Project or the Crystallography Open Database and relaxing it with the learned potential PET-OMat"}}, "ground_state": {"method": "r²SCAN+rVV10", "program": "dft", "energy_above_hull_meV_per_atom": 0, "magnetic_order": "none"}, "notes_on_the_results": {"notes": ["Where the edges lie is less sure than the gap, since other valleys may come close.", "In HSE06, by the DFT code, at the same positions and without spin–orbit coupling, the layer's gap is 1.22 eV, indirect by 0.16 eV. The crystal's gap in HSE06 is 0.32 eV.", "In the DFT code's r²SCAN+rVV10, the layer's gap is 0.80 eV with spin–orbit coupling and 0.85 eV without.", "The remaining notes are on the crystal's structure and ground state.", "In r²SCAN+rVV10, a gap as narrow as this crystal's is often half the real one, or less."]}, "run_times": {"this_property": ["r²SCAN+rVV10 single point, 9 runs (10 atoms, 168 k-points): 10 to 26 s each on 16 vCPUs, summing to 2.9 min.", "r²SCAN+rVV10 single point, 3 runs (10 atoms): from 36 s (20 k-points) to 88 s (24 k-points, cell with vacuum) on 4 vCPUs, summing to 3.2 min.", "r²SCAN+rVV10 relaxation in a fixed cell, 5 runs (10 atoms, 24 k-points, cell with vacuum): from 24 s (3 steps) to 96 s (7 steps) on 16 vCPUs, summing to 4.2 min.", "r²SCAN+rVV10 single point with band energies, 6 runs (10 atoms, 24 k-points, cell with vacuum): from 12 s (bands at 20 k-points) to 47 s (bands at 55 k-points) on 16 vCPUs, summing to 2.9 min.", "HSE06 single point with band energies (10 atoms, 12 k-points, bands at 4 k-points): 3.7 min on 32 vCPUs (AMD EPYC).", "HSE06 single point with band energies, 2 runs (10 atoms, 100 k-points): 3.8 min (bands at 7 k-points) and 5.8 min (bands at 5 k-points) on 16 vCPUs (AMD EPYC).", "r²SCAN+rVV10+SOC single point with band energies (10 atoms, 20 k-points, bands at 14 k-points): 97 s on 16 vCPUs (AMD EPYC).", "Together these used 7.8 vCPU-hours."]}}